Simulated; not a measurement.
{"formula": "Ge2S3", "space_group": "Pnma", "property": "point defect", "of": {"defect": "F on S's site", "site": ["S", "4c", 0.025, 0.25, 0.3962]}, "method": {"name": "DD-RSH-CAM supercell at one k-point, with the atoms held where r²SCAN+rVV10 left them after a search in PBEsol, and corrected for its size", "program": "VASP 6.6.1, with our DFT code for the band gap and the permittivities, and pydefect 0.10.1 for the correction", "known_error": "Seventeen donors' levels were 0.19 eV from measured ones on average, but the six deeper than 0.1 eV were 0.4 off and the worst 1.7."}, "notes": ["Charges from +1 to −1 were calculated, in a supercell of 80 atoms whose images lie 11.2 Å apart. There, at one mean-value k-point, away from Γ, VASP relaxed 13 defect structures with PBEsol, and then, with r²SCAN+rVV10, the best at each charge that the defect held. A relaxation stops, often at its first step in the second functional, once it is predicted to gain under 4 meV more in the first or 8 meV in the second, and that gain is counted. One that runs out of steps may have up to 50 meV left. The size correction (after Kumagai and Oba) uses a static permittivity of 13 to 21 by axis. Of three sites it is on the one that is lowest at a charge of +1, by 0.12 and 0.28 eV in PBEsol. Its other charges were started only there, and on another site its levels may differ.", "Only the nearest neighbours are listed, so longer bonds may be left out."], "caution": "Some of these results are doubtful; see the notes after them.", "values": {"host_band_gap_eV": 1.1, "stable_charges": [1, 0], "further_charges_may_be_stable": true, "transition_levels": [{"charges": "+1/0", "above_valence_band_eV": null, "below_conduction_band_eV": null}]}, "structure": {"cell": {"a": 8.741, "b": 3.472, "c": 13.639}, "sites": [["Ge", "4c", 0.0546, 0.25, 0.1631], ["Ge", "4c", 0.1523, 0.25, 0.5518], ["S", "4c", 0.025, 0.25, 0.3962], ["S", "4c", 0.1759, 0.25, -0.0011], ["S", "4c", 0.2664, 0.25, 0.709]], "relaxed_in": "r²SCAN+rVV10", "starting_structure": "a guess, made by putting other elements into another crystal's structure, and relaxing or resizing it with learned potentials"}, "ground_state": {"method": "r²SCAN+rVV10", "program": "our DFT code", "energy_above_hull_meV_per_atom": 83, "magnetic_order": "none"}, "notes_on_the_results": {"notes": ["VASP then ran DD-RSH-CAM on three of the defect's structures and on the perfect cell, with the atoms held. Those are the states that were stable in r²SCAN or might become so, and the hybrid hasn't tested any other charge. The valence-band top is the perfect cell's highest level, moved by r²SCAN's step from its k-point to the true top, and the gap of 1.1 eV is DD-RSH-CAM's by our DFT code. DD-RSH-CAM's share of exact exchange falls from 100% at short range to 11% at long range, which is the inverse of the crystal's electronic permittivity, and is half way between at 0.4 Å.", "A carrier is widely spread in the hybrid. In so small a cell its exchange with itself and the size correction then make its level too deep, so that isn't settled.", "As the Fermi level rises through the gap, the defect's charge goes from +1 to 0. (+1/0) isn't settled, and came out 0.92 eV above the valence-band top and 0.18 eV below the conduction-band bottom. No negative state was found to be stable in the gap (though the crossing (0/−1) lies only 0.06 eV inside the conduction band).", "Counting from the valence-band top, the study from r²SCAN+rVV10's energies, in HSE06's gap of 1.0 eV, has (+1/0) not settled.", "At a charge of +1, it has 2 Ge at 1.94 to 2.45 Å, where S had 3 Ge at 2.40 to 2.43 Å (of which 1 Ge is now 2.76 Å away), and lies 0.5 Å off the site. At a charge of 0, with one unpaired electron and 47% of the atoms' spin on three Ge and three S, it has 2 Ge at 1.91 to 2.56 Å, where S had 3 Ge at 2.40 to 2.43 Å (of which 1 Ge is now 2.73 Å away), and lies 0.4 Å off the site.", "At a charge of −1, DD-RSH-CAM leaves a force of 0.9 eV/Å, net of any in the perfect cell, on an atom of a localised state that misses being stable by 0.06 eV, so that state might gain up to some tenths of an eV by relaxing. At a charge of 0 a carrier has a wide orbital, which in so small a cell gains up to 0.17 eV too much by exchange with itself, so it may be bound that much less. At a charge of 0 the structure wasn't relaxed in the hybrid, and may spread the electron too far in so polar a crystal, so its level may be deeper.", "Not every starting structure settled in the search for a distortion that traps an electron at a charge of +1, so a lower state at a charge of 0 may have been missed. At a charge of −1 the extra electrons spread widely from each of the search's usual starting structures that settled in PBEsol, whose conduction band lies too low. So four distorted starting structures were relaxed again at a k-point where that band lies 0.21 eV higher. None gave a settled structure with those electrons localised in the gap. A DX centre isn't ruled out.", "The remaining notes are on the crystal's structure and ground state.", "At its size, the gap in r²SCAN+rVV10 is typically 20 to 40% too narrow, by our tests, and can be under half the real one."]}, "run_times": {"this_property": ["Our DFT code, r²SCAN DFPT permittivity and Born charges with their ground state (20 atoms, 96 k-points, further k-points of its own for the field's response): 2.4 min on 16 vCPUs (AMD EPYC).", "Our DFT code, RPA@r²SCAN dielectric matrix at one q-point with its ground state (20 atoms, 3 k-points, 1,727 empty bands, 150 eV screening cutoff): 68 s on 16 vCPUs (Intel Xeon).", "Our DFT code, DD-RSH-CAM single point (20 atoms, 32 k-points): 2.4 min on 32 vCPUs (Intel Xeon).", "Our DFT code, DD-RSH-CAM's screened stand-in single point with band energies (20 atoms, 32 k-points, bands at 5 k-points): 1.8 min on 32 vCPUs (Intel Xeon).", "Our DFT code, r²SCAN single point, 2 runs (20 atoms): 10 s (20 k-points) and 21 s (96 k-points) on 4 vCPUs.", "Our DFT code, r²SCAN single point with band energies, 2 runs (20 atoms, 60 k-points): 8 s (bands at 26 k-points) and 14 s (bands at 85 k-points) on 16 vCPUs (AMD EPYC).", "Our DFT code, r²SCAN single point with band energies (20 atoms, 60 k-points, bands at 7 k-points): 15 s on 4 vCPUs (AMD EPYC).", "Our DFT code, HSE06 single point with band energies (20 atoms, 32 k-points, bands at 5 k-points): 3.5 min on 32 vCPUs (AMD EPYC).", "Our DFT code, r²SCAN single point with band energies (20 atoms, 72 k-points, bands at 4 k-points): 23 s on 4 vCPUs (Intel Xeon).", "Our DFT code, r²SCAN DFPT Γ-point phonons, permittivity and Born charges with their ground state (20 atoms, 96 k-points, further k-points of its own for the field's response): 1.8 min on 16 vCPUs (AMD EPYC).", "pydefect, finite-size charge corrections, 14 runs: 2 to 4 s each on 4 vCPUs (AMD EPYC), summing to 33 s.", "Its runs, timed or not, include those on the perfect crystal, and the semilocal search for the defect's structures."]}}